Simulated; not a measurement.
{"formula": "K2UOS3", "space_group": "Immm", "property": "refractive index and optical absorption", "method": {"name": "r²SCAN+rVV10 by independent particles, moved to HSE06's gap, without excitons, local fields, phonons or spin–orbit coupling", "program": "dft", "known_error": "In our tests on 54 crystals with direct gaps over 1.2 eV, it missed the refractive index measured below the gap by 3% on average, while Abbe numbers were about a quarter too high, and absorption near the edge was often only half the measured."}, "notes": ["With an empty 5f shell, the real absorption can begin far under HSE06's gap. UO₃'s begins about 1 eV under it (Wei et al., Chem. Sci. 16, 6744, 2025), and uranyl salts absorb from 2.5 eV (Skrodzki et al., Sci. Rep. 8, 11629, 2018), though our HSE06 gives UO₂F₂ a gap of 5.0 eV. If p, d or f levels of uranium form a band edge, spin–orbit coupling mixes them, which can brighten a weak or forbidden transition, though not one that parity forbids, and can shrink the spread between polarisations. r²SCAN+rVV10 misplaces the f levels of uranium, so the transitions from or to them are unreliable.", "The onsets share the error of HSE06's gap. In our three tests on gaps that end in an empty f level, HSE06 without spin–orbit coupling lay 0 to 1.1 eV above the measured optical gap.", "Coordinates of k are in the reciprocal axes of the conventional cell.", "The remaining notes are on the crystal's structure and ground state.", "With spin–orbit coupling a gap in r²SCAN+rVV10 is usually too narrow, so it needn't be nearer the real one than the gap without."], "caution": "Some of these results are doubtful; see the notes after them.", "values": {"refractive_index_at_long_wavelengths": 2.39, "electronic_permittivity": 5.73, "refractive_index_at_589_nm": 2.89, "refractive_index_at_589_nm_by_polarisation": {"along a": 2.32, "along b": 3.33, "along c": 3.03}, "birefringence_at_long_wavelengths": 0.446, "birefringence_at_589_nm": 1.002, "abbe_number": null, "onset_of_direct_absorption_at_1_per_μm_eV": 1.72, "onset_above_band_gap_eV": 0.04, "onset_of_direct_absorption_at_10_per_μm_eV": 2.07, "direct_absorption_at_589_nm_per_μm": 13, "efficiency_of_an_ideal_solar_cell_0.5_μm_thick_by_direct_absorption_percent": 28.1}, "structure": {"cell": {"a": 4.155, "b": 5.216, "c": 16.35}, "sites": [["K", "4i", 0, 0, 0.3464], ["U", "2a", 0, 0, 0], ["O", "2b", 0, 0.5, 0.5], ["S", "2d", 0.5, 0, 0.5], ["S", "4i", 0, 0, 0.1517]], "relaxed_in": "r²SCAN+rVV10", "starting_structure": "a calculated one from the Alexandria database"}, "ground_state": {"method": "r²SCAN+rVV10", "program": "dft", "energy_above_hull_meV_per_atom": 51, "magnetic_order": "none"}, "notes_on_the_results": {"notes": ["Every transition is moved up by 0.76 eV, which makes the least direct gap 1.68 eV, as in HSE06. That is also its band gap.", "The transition across r²SCAN+rVV10's least direct gap, at the zone-boundary point k = (0.5, 0.5, 0), is forbidden or nearly so: its Kane energy 2|p|²/m is under 0.01 eV. No transition at that point up to 3.0 eV higher has a mean Kane energy of 1 eV.", "Some polarisation reaches 1 per μm at 1.70 eV, and at 2.42 eV all of them do, a spread of 0.72 eV. By axis, it is first reached at 2.42 eV along a, 1.70 eV along b and 1.95 eV along c.", "Up to 9 eV, the mean ε₂, smoothed by 0.1 eV, has 6 peaks, of which the lowest in energy and the most prominent are 3.0 at 2.1 eV, 5.7 at 3.0 eV, 5.1 at 5.1 eV and 4.2 at 8.6 eV.", "Light of 589 nm lies above the direct gap, so the index there is the real part of a complex one, which we haven't tested and which can change fast with the wavelength. The mean index doesn't rise from 656 nm to 486, where it is 2.78 and 2.59, so it has no Abbe number.", "The mean indices, the absorption, its onsets and the efficiency are from n and k averaged over the three principal polarisations, whose permittivities are the eigenvalues of the complex tensor. The electronic permittivity is the mean of those eigenvalues in the static limit, and so needn't be the mean index squared. At 589 nm the three polarisations have indices of 2.32, 3.03 and 3.33, and coefficients 4πk/λ of 0.29, 2.4 and 36 per μm. Where the polarisations differ much, a real film or powder can be far from their mean, depending on its grains' size and orientation.", "Sunlight (AM1.5G) offers 23.2 mA/cm² above the band gap of 1.68 eV, of which a film 500 nm thick on a mirror, with no reflection at its front, absorbs 22.2. With only the radiative loss of a perfect absorber with that gap, a film's efficiency would be 28.1%.", "Spin–orbit coupling, which is left out, narrows the least direct gap by 0.35 eV, and may move the onsets by as much. A solar cell's efficiency could be far from this one.", "The remaining notes are on the crystal's structure and ground state.", "At its size, the gap in r²SCAN+rVV10 is typically 20 to 40% too narrow, by our tests, and can be under half the real one."]}, "run_times": {"this_property": ["HSE06 single point with band energies (7 atoms, 100 k-points, bands at 3 k-points): 64 s on 16 vCPUs (AMD EPYC).", "r²SCAN+rVV10 single point with independent-particle optics (7 atoms, 240 k-points, 120-point k-mesh for the optics, 73 bands, k·p interpolation between the k-points): 31 s on 4 vCPUs (AMD EPYC).", "r²SCAN+rVV10 single point with independent-particle optics (7 atoms, 240 k-points, 1 k-point for the optics, 24 empty bands): 21 s on 4 vCPUs (AMD EPYC).", "Together these used 21 vCPU-minutes."]}}